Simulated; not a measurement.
{"material": "amorphous SiO₂/largely crystalline HfO₂ with an oxide layer of 75% Ba and 25% W", "family": "dipole layers between amorphous silica and largely crystalline hafnia", "design": {"dopant": "W", "codopant": "Ba", "share": 75}, "added_cations_1e14_per_cm2": {"Ba": 5.44, "W": 1.81}, "method": "Learned potentials made this structure. NEP89 quenched the two films, and PET-MAD relaxed them, and then, with every mass set to 25 u, melted the middle of the stack at 5000 K, held it at 3200 K for 4.5 ps, cooled it to 1400 K in 9 ps and then to 100 K, and relaxed it. r²SCAN in our DFT code at 500 eV (PAW, Γ point, dipole correction) then relaxed it for up to 12 steps, towards 0.12 eV/Å. Atoms tagged 0 stayed where the potentials put them, and those tagged 2 moved as one body. The undoped stacks' and crystalline oxides' values were calculated beforehand in our DFT code, with the same PAW files. A threshold shift is the vacuum step of a blank, which is the same stack with a layer of HfO₂, less this stack's.", "check_against_measurements": {"summary": "This method missed its check against measured shifts twice. At first, against the stack with no layer, only three of La, Al, Y, Mg and Sc had the right sign, where four were asked. The blank was brought in after that, and Ti, Ta, Sr and three lanthanides were tried, the last with Y standing in for them in the melt. Differences between layers were then 0.32 V off (root mean square), where 0.25 was allowed and predicting no change gives 0.44. Against the blank, ten of the 11 shifts were too negative, and two of the three measured as positive weren't reproduced. The most negative shift was about twice the largest reported for it, and for the four new elements with negative measured shifts, differences were no better than predicting none. So the check supports a large change's direction, and not its size. Most measured doses are unknown, and two values are inferred from abstracts. The other elements, and the gap, thickness and energy, are unchecked.", "properties": {"threshold shift": {"bar": "missed, with differences between layers 0.32 V off, where 0.25 was allowed and predicting no change gives 0.44, and two of three measured positive shifts not reproduced", "least_change_taken_as_resolved": "0.75 V"}}}, "limits": "There is no silicon channel, gate metal or fixed charge, and the layer was put at the interface by hand. The potentials have no explicit long-range electrostatics. PET-MAD's energies favour large dipoles more than r²SCAN's do, so it probably exaggerates differences between layers. The slab's free faces can set its gap. The melt's height is fixed by an assumed volume for each oxide, which the added thickness mostly repeats.", "zero_of_the_shifts": "The blank only adds HfO₂ to HfO₂, which should shift nothing, yet its vacuum step lies 0.26 ± 0.05 V from that of the stack with no layer, for an unknown cause. So the zero of these shifts is unsure by about that much, and those from the blank were mostly more negative than the measured ones.", "cells": 126, "threshold_shift_V": {"mean": -1.109, "standard_error": 0.077}, "added_thickness_angstrom": {"mean": 3.431, "standard_error": 0.024}, "slab_gap_r2SCAN_plus_HSE06_opening_eV": {"mean": 4.349, "standard_error": 0.068}, "energy_per_cation_from_crystalline_oxide_eV": {"mean": -1.374, "standard_error": 0.027}, "single_cells_shifts_V": [-1.7, -0.01, -1.92, -3.16, -2.16, -1.2, -1.14, -2.28, -0.56, -0.59, -1.79, -0.2, -1.43, -1.06, -0.98, -3.01, -1.63, 0.48, 0.02, -0.24, -0.62, -0.99, -2.31, 0.06, -1.15, -2.04, -1.25, -0.21, -0.3, 0.25, -1.81, -1.83, -2.28, -0.11, -0.96, -0.7, -0.73, -1.34, -1.17, -0.87, -0.83, -2.57, -1.45, -0.19, -0.33, 0.16, -1.44, -0.33, -1.03, 0.24, -0.12, -0.09, -0.83, -1.22, -0.52, -0.73, -0.46, -0.27, -1.26, -0.76, -1.69, -2.5, -2.12, -0.31, -0.67, -1.4, -1.02, -1.82, -0.4, -0.38, 0.15, -1.91, -0.42, -2.45, -0.26, -1.29, -0.86, -2.77, -0.21, 0.19, 0.19, -2.88, -0.34, -1.94, -1.4, -0.58, -2.07, 0.48, -1.02, -1.19, -1.09, -1.51, -0.89, -2.38, -2.2, -1.1, -1.58, -2.1, -1.92, -2.58, -0.55, -1.38, -0.67, -2.1, -0.85, -0.38, -1.61, -1.96, -2.12, 0.03, -2.36, -2.28, 0.18, -0.04, -0.65, -2.13, -0.73, -2.45, -0.81, -1.0, -0.94, -1.23, -2.33, -1.31, 0.25, -1.15], "report": "Means over 126 cells, each ± its standard error. Learned potentials melted, quenched and relaxed them, and r²SCAN relaxed their middles further.\nLeft out: 1 because the gap was under 0.2 eV; 1 because an atom of the melt reached an outer face.\nThreshold shift from the blank: −1.11 ± 0.08 V. Single cells scatter by 0.86 V, with quartiles of −1.82, −1.03 and −0.39 V.\nThat is a dipole of −0.41 ± 0.03 D for each added cation, counted positive where the hafnia's side is positive.\nFrom the stack with no layer, the shift would be −0.84 ± 0.08 V. The check against measurements didn't settle which zero is better.\nFormal ionic charges on the same atoms, with no electronic screening, would give −0.66 ± 0.29 V from the blank.\nIn 4 of the cells, HSE06 at fixed atoms moves the shift by −0.06 ± 0.02 V. That isn't included.\nNo measured shift was compared for Ba.\nNo measured shift was compared for W.\nBa: effective coordination number 5.5, with Ba–O bonds of 2.70 Å. Of its oxygens, 44% also bind Si and 47% Hf. Its depths have a standard deviation of 2.1 Å.\nW: effective coordination number 4.3, with W–O bonds of 1.82 Å. Of its oxygens, 10% also bind Si and 48% Hf. Its depths have a standard deviation of 1.1 Å.\nAgainst the stack with no layer, Si–O–Si bridges change by +0.2 ± 0.2 a cell, and oxygens on just one Si by −0.2 ± 0.3. Against the blank, whose HfO₂ itself opens about two bridges, they change by +2.2 ± 0.2 and −4.3 ± 0.3.\nThickness added to the stack with no layer: +3.43 ± 0.02 Å. The melt was held 3.40 Å taller, by an assumed 46.8 Å³ for each added cation with its oxygen, so this thickness mostly repeats an input.\nGap of the whole slab: 4.35 ± 0.07 eV, against 5.09 in the blank. It is r²SCAN's mean of 3.32 eV, plus the 1.03 eV that HSE06 adds in 4 of the cells.\nIn r²SCAN the highest filled state lies 94% on O, with 31% in the two unmelted outer layers. In r²SCAN the lowest empty state lies 45% on O, 42% on W, 7% on Hf, with 13% in the two unmelted outer layers. A state's shares are as our DFT code divides it among the atoms, and another division would give other shares.\nEnergy to take in a cation from BaO (space group 225, relaxed in r²SCAN in VASP) and WO₃ (space group 14, relaxed in r²SCAN in VASP): −1.37 ± 0.03 eV. It includes what the fast quench leaves in the glass.\nr²SCAN's root mean square force on the melted atoms was 0.27 eV/Å before it relaxed them. The largest force left in a cell has a median of 0.10 eV/Å, and is at most 5.09.", "run_times": ["melt and quench of 2 cells with the learned potential PET-MAD, 64 runs (164 atoms): 1,806 to 5,911 s each on 4 vCPUs (AMD EPYC, Intel Xeon).", "r²SCAN relaxation in our DFT code, 127 runs (164 atoms): 127 to 850 s each on 16 vCPUs (AMD EPYC, Intel Xeon).", "HSE06 single point in our DFT code, 4 runs (164 atoms): 457 to 719 s each on 16 vCPUs (AMD EPYC)."]}